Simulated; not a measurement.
{"formula": "Ca2Au5Zn4", "space_group": "Immm", "property": "optical response and colour of a metal", "method": {"name": "r²SCAN", "program": "dft", "known_error": "In our tests on 21 metals, its reflectance near 633 nm missed the measured one by 4 percentage points in the median, but by 19 to 28 in copper, TiN and AuAl₂, and in an earlier test by 38 in VN."}, "notes": ["The spectrum is that of independent particles, without local fields or spin–orbit coupling. The free electrons' damping isn't calculated, but taken as 0.1 eV. The transitions between bands are smeared by 0.1 eV, and their lifetimes, which would smooth peaks and dips, are left out.", "A reflectance is a flat surface's at normal incidence, and the colour is that of its mirror reflection in daylight. They and ε are means over polarisations. The film is free-standing and has that mean ε, and the sunlight is AM1.5G. The sphere is far smaller than the wavelength, and a value for a range is a mean over photon energy.", "r²SCAN puts the filled d bands of Au too high, so any transitions from them begin too low, in a true metal by some tenths of an eV.", "The lowest plasmon is taken as the first energy at which ε₁ rises through zero with an ε₂ under 2, or under 5 if that zero is sharp. The strongest peak of energy loss can lie far higher. Over 8 eV ε₁ often grazes zero, so the plasmon can be many eV wide, and another zero could have counted. Its energy hasn't been tested against measurement."], "structure": {"cell": {"a": 5.54, "b": 8.315, "c": 9.53}, "sites": [["Ca", "4g", 0, 0.2493, 0], ["Au", "2b", 0, 0.5, 0.5], ["Au", "8m", 0.2489, 0, 0.2846], ["Zn", "8l", 0, 0.2574, 0.3348]], "relaxed_in": "r²SCAN", "starting_structure": "a calculated one from the Alexandria database"}, "values": {"unscreened_plasma_energy_of_free_electrons_eV": 4.7, "least_unscreened_plasma_energy_over_polarisations_eV": 3.55, "polarisation_of_plasmon_and_onset": "along b", "lowest_plasmon_eV": 8.56, "interband_onset_eV": null, "reflectance_percent": {"450 nm": 61, "550 nm": 65, "633 nm": 71, "650 nm": 72}, "permittivity_at_633_nm": {"ε1": -13, "ε2": 11}, "interband_ε2": {"0.5 eV": 101, "0.75 eV": 68, "1 eV": 35, "1.25 eV": 28, "1.5 eV": 19, "2 eV": 10, "3 eV": 5.3, "5 eV": 5.1}, "plasmonic_quality_−ε1/ε2_at_633_nm": 1.2, "colour_CIELAB": {"L*": 85, "a*": 1, "b*": 5, "C*": 6}, "sunlight_absorbed_by_an_opaque_piece_percent": 29, "daylight_through_a_10_nm_film_percent": 38, "width_of_hyperbolic_range_eV": 0.0, "absorption_of_a_small_sphere_in_water_um2_per_um3": {"400 to 700 nm": 25, "700 to 1350 nm": 3.7}, "mean_interband_ε2_from_800_to_2500_nm": 45}, "ground_state": {"method": "r²SCAN", "program": "dft", "energy_above_hull_meV_per_atom": 98, "magnetic_order": "none"}, "notes_on_the_results": {"notes": ["The free electrons' plasma energy is 4.70 eV (4.3 along a, 5.9 along b and 3.6 along c). The plasmon is given for light polarised along b, where the crystal conducts best. With the transitions between bands, the lowest plasmon lies at 8.56 eV, where that polarisation's ε₁ rises through zero and ε₂, with the free electrons' part, is 1.7.", "For light polarised along b, the ε₂ of the transitions between bands is already over 1 at 0.3 eV, the lowest energy that is looked at, so no onset is given. A clear window, in which it stays under 1 just above the plasmon, is looked for only where the plasmon lies under 5 eV.", "At 633 nm, by axis, ε is −8.5 + 13i along a, −22 + 7.6i along b and −8.2 + 12i along c. Depending on the polarisation, it reflects 63% along a, 88% along b and 63% along c, a contrast of 25 points.", "Between 0.5 and 5 eV, a small sphere of it in water absorbs with its most prominent peak at 3.57 eV, where its cross-section for each volume is 69 μm² per μm³ and ε is −2.9 + 3.1i for the polarisation that absorbs most. By 5 eV that cross-section has risen further, to 90. The sphere's plasmon needs ε₁ near −3.5 and a small ε₂.", "From 3.10 eV to 3.34 eV, ε₁ is negative for one polarisation and positive for another, and that is the widest of several such stretches. But to count as hyperbolic it has to be larger in size than ε₂ in both, and no such range is 0.05 eV wide. Within that stretch it comes nearest at 3.20 eV, where ε is 0.95 + 7.7i along a, −4.2 + 2.5i along b and −0.90 + 7.1i along c."]}, "run_times": {"this_property": ["r²SCAN single point with independent-particle optics (11 atoms, 288 k-points, 144-point k-mesh for the optics, 156 bands, k·p interpolation between the k-points): 2.8 min on 4 vCPUs (Intel Xeon)."]}}